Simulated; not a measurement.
{"formula": "LuNiC2", "space_group": "Amm2", "property": "sound speeds, the Debye temperature, and rough estimates of the thermal conductivity", "method": {"name": "Christoffel's equation for sound, starting from the crystal as relaxed in MS2", "program": "VASP 6.6.1", "run_in": "MS2", "by_quantity": ["Debye temperature, longitudinal speed of sound, transverse speed of sound: MS2, from the elastic constants"], "in_general": "The elastic constants, from strained cells in the ground state's own method, give the speeds and the Debye temperature. Cahill's model gives the conductivity of a glass, and Slack's formula a rough one for the crystal, with no scattering calculated and the anharmonicity guessed from Poisson's ratio. In our test on 51 measured crystals, with r²SCAN's elastic constants, Slack's was typically off by a factor of 2.6, either way. The ground state's own program gives the stresses. Our own scripts fit the elastic constants to them, and apply the published formulas."}, "values": {"longitudinal_sound_speed_of_a_polycrystal_in_km/s": 5.93, "shear_sound_speed_of_a_polycrystal_in_km/s": 3.42, "Debye_mean_of_the_sound_speeds_in_km/s": 3.76, "highest_sound_speed_in_any_direction_in_km/s": 6.97, "lowest_sound_speed_in_any_direction_in_km/s": 3.12, "acoustic_impedance_of_a_polycrystal_in_MRayl": 55.8, "Debye_temperature_from_the_elastic_constants_in_K": 498, "least_lattice_thermal_conductivity_at_300_K_by_Cahill's_model_in_W/(m_K)": 1.19, "lattice_thermal_conductivity_at_300_K_by_Slack's_formula_in_W/(m_K)": null}, "structure": {"cell": {"a": 3.447, "b": 4.417, "c": 5.973}, "sites": [["Lu", "2a", 0, 0, 0], ["Ni", "2b", 0.5, 0, 0.3921], ["C", "4e", 0.5, 0.1555, 0.6975]], "relaxed_in": "MS2", "starting_structure": "a calculated one from the Materials Project"}, "notes_on_the_results": {"notes": ["Sound, from the elastic constants by VASP's MS2: in a polycrystal 5.93 km/s lengthwise and 3.42 in shear, from a bulk modulus of 184 GPa, a shear modulus of 110 GPa and a density of 9.41 g/cm³. Its acoustic impedance is 55.8 MRayl.", "The three waves' speeds in km/s are 5.03, 3.16 and 3.12 along a; 6.83, 3.98 and 3.16 along b; 6.32, 3.98 and 3.12 along c. Over all directions they range from 3.12 to 6.97.", "Debye temperature: 498 K, from a mean speed of 3.76 km/s, which is over the single crystal's directions and weights the slowest waves most.", "Cahill's model gives 1.19 W/(m K) at 300 K for the conductivity that its lattice would have as a glass, which is roughly the least that it could have.", "In MS2 it is a metal, whose electrons carry and scatter heat, so Slack's estimate is left out."]}, "run_times": {"this_calculation": ["The learned potential PET-OMat, finite-difference Hessian to precondition DFT's relaxation, 6 runs (4 atoms): 8 to 11 s each on 4 vCPUs (Intel Xeon), summing to 58 s.", "VASP, MS2 relaxation in a fixed cell for the elastic constants, 6 runs (4 atoms, 8,400 k-points): from 29 min (3 steps) to 89 min (5 steps) on 32 vCPUs, summing to 4.8 h.", "Together these used 154 vCPU-hours."]}}